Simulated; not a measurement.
{"formula": "Cu", "space_group": "Fm-3m", "property": "optical response and colour of a metal", "method": {"name": "r²SCAN", "program": "dft", "known_error": "In our tests on 21 metals, its reflectance near 633 nm missed the measured one by 4 percentage points in the median, but by 19 to 28 in copper, TiN and AuAl₂, and in an earlier test by 38 in VN."}, "notes": ["The spectrum is that of independent particles, without local fields or spin–orbit coupling. The free electrons' damping isn't calculated, but taken as 0.1 eV. The transitions between bands are smeared by 0.1 eV, and their lifetimes, which would smooth peaks and dips, are left out.", "A reflectance is a flat surface's at normal incidence, and the colour is that of its mirror reflection in daylight. They and ε are means over polarisations. The film is free-standing and has that mean ε, and the sunlight is AM1.5G. The sphere is far smaller than the wavelength, and a value for a range is a mean over photon energy.", "r²SCAN puts the filled d bands of Cu too high, so any transitions from them begin too low, in a true metal by some tenths of an eV.", "The lowest plasmon is taken as the first energy at which ε₁ rises through zero with an ε₂ under 2, or under 5 if that zero is sharp. The strongest peak of energy loss can lie far higher. Over 8 eV ε₁ often grazes zero, so the plasmon can be many eV wide, and another zero could have counted. Its energy hasn't been tested against measurement."], "caution": "The crystal's structure or ground state is in some doubt; see the notes after the results.", "structure": {"cell": {"a": 3.577}, "sites": [["Cu", "4a", 0, 0, 0]], "relaxed_in": "r²SCAN", "starting_structure": "a calculated one from the Open Quantum Materials Database"}, "values": {"unscreened_plasma_energy_of_free_electrons_eV": 9.27, "lowest_plasmon_eV": 10.51, "interband_onset_eV": 1.63, "reflectance_percent": {"450 nm": 58, "550 nm": 67, "633 nm": 70, "650 nm": 71}, "permittivity_at_633_nm": {"ε1": -10, "ε2": 9.1}, "interband_ε2": {"0.5 eV": 0.0, "0.75 eV": 0.0, "1 eV": 0.0, "1.25 eV": 0.0, "1.5 eV": 0.09, "2 eV": 8.2, "3 eV": 6.8, "5 eV": 7.2}, "plasmonic_quality_−ε1/ε2_at_633_nm": 1.1, "colour_CIELAB": {"L*": 85, "a*": 0, "b*": 8, "C*": 8}, "sunlight_absorbed_by_an_opaque_piece_percent": 19, "daylight_through_a_10_nm_film_percent": 38, "absorption_of_a_small_sphere_in_water_um2_per_um3": {"400 to 700 nm": 28, "700 to 1350 nm": 1.3}, "mean_interband_ε2_from_800_to_2500_nm": 0.01}, "measured": ["The measured plasma energy is 8.8 eV, by fitting optical data (quoted by Prandini et al., arXiv:1906.06942, 2019).", "Measured: plasma energy 8.8 eV (Drude fit to optical data).", "Measured: plasma energy 8.7 eV (Drude fit with constant interband permittivity).", "Measured: plasma energy 9 eV (approximate, Drude plasma energy)."], "ground_state": {"method": "r²SCAN", "program": "dft", "energy_above_hull_meV_per_atom": 0, "magnetic_order": "none"}, "notes_on_the_results": {"notes": ["The mean ε₁ first rises through zero at 4.71 eV, but with an ε₂ of 5.3 that is too damped to count as a plasmon. The lowest zero that is sharp, or has little loss, is the plasmon at 10.51 eV.", "Up to 8 eV, the mean ε₂ of the transitions between bands has local peaks of 8.3 at 2.1 eV and 7.6 at 5.2 eV. It first reaches 1 at 1.63 eV. A clear window, in which it stays under 1 just above the plasmon, is looked for only where the plasmon lies under 5 eV.", "Between 0.5 and 5 eV, a small sphere of it in water absorbs with its most prominent peak at 4.00 eV, where its cross-section for each volume is 76 μm² per μm³ and ε is −1.8 + 5.1i. The sphere's plasmon needs ε₁ near −3.5 and a small ε₂.", "The remaining notes are on the crystal's structure and ground state.", "The crystal's relaxation began in space group I4/mmm with 1 atom in the primitive cell, and ended within 0.03 Å of the higher symmetry of space group Fm-3m.", "Only estimates put some other structures of this formula higher, so one may still be lower. They rest partly on a stored DFT result in the DFT code's r²SCAN+rVV10, shifted by a fit to the scale of the DFT code's r²SCAN, and partly on structures that a learned potential relaxed, and DFT didn't."]}, "run_times": {"this_property": ["r²SCAN single point with independent-particle optics (1 atom, 17×17×17 k-mesh, 5 empty bands, k·p interpolation between the k-points): 18 s on 4 vCPUs (AMD EPYC)."]}}